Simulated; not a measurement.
{"formula": "GaAlAs2", "space_group": "P-4m2", "property": "refractive index and optical absorption", "method": {"name": "r²SCAN by independent particles, moved to HSE06's gap, without excitons, local fields, phonons or spin–orbit coupling", "program": "dft", "known_error": "In our tests on 54 crystals with direct gaps over 1.2 eV, it missed the refractive index measured below the gap by 3% on average, while Abbe numbers were about a quarter too high, and absorption near the edge was often only half the measured."}, "notes": ["The onsets share the error of HSE06's gap. In our tests on 150 semiconductors to which it gave 1 to 4 eV, HSE06 missed the measured gap by 0.3 eV on average, and was up to about 1 eV too narrow in ionic ones.", "The remaining notes are on the crystal's structure and ground state.", "The gap in r²SCAN is typically 20 to 30% too narrow, by our tests."], "caution": "Some of these results are doubtful; see the notes after them.", "values": {"refractive_index_at_long_wavelengths": 3.03, "electronic_permittivity": 9.2, "refractive_index_at_589_nm": 3.45, "refractive_index_at_589_nm_by_polarisation": {"across c": 3.44, "along c": 3.46}, "birefringence_at_long_wavelengths": 0.001, "birefringence_at_589_nm": 0.019, "abbe_number": null, "onset_of_direct_absorption_at_1_per_μm_eV": 1.96, "onset_above_band_gap_eV": 0.11, "onset_of_direct_absorption_at_10_per_μm_eV": 2.92, "direct_absorption_at_589_nm_per_μm": 2.4, "efficiency_of_an_ideal_solar_cell_0.5_μm_thick_by_direct_absorption_percent": 21.5}, "structure": {"cell": {"a": 4.014, "c": 5.667}, "sites": [["Ga", "1a", 0, 0, 0], ["Al", "1c", 0.5, 0.5, 0.5], ["As", "2g", 0, 0.5, 0.2506]], "relaxed_in": "r²SCAN", "starting_structure": "a calculated one from the Open Quantum Materials Database"}, "ground_state": {"method": "r²SCAN", "program": "dft", "energy_above_hull_meV_per_atom": 4, "magnetic_order": "none"}, "notes_on_the_results": {"notes": ["Every transition is moved up by 0.37 eV, which makes the least direct gap 1.91 eV, as in HSE06. The band gap in HSE06 is 1.85 eV, and without phonons nothing is absorbed between the two.", "The transition across r²SCAN's least direct gap, at Γ, is allowed: its Kane energy 2|p|²/m is 8.6 eV, as a mean over polarisations (13 across c and 0.00 along c). That is summed over the 2 transitions within about 0.03 eV of the lowest. Another strong transition lies only 0.03 eV higher, and isn't counted.", "The polarisations' onsets lie close together: their spread, from where one reaches 1 per μm to where all do, is 0.04 eV.", "Up to 9 eV, the mean ε₂, smoothed, has a peak of 30 at 4.8 eV.", "Light of 589 nm lies above the direct gap, so the index there is the real part of a complex one, which we haven't tested and which can change fast with the wavelength. The mean index rises by 0.2407 from 656 to 486 nm, for an Abbe number of 10.2, which doesn't count, since the crystal absorbs at or near those wavelengths.", "Sunlight (AM1.5G) offers 18.4 mA/cm² above the band gap of 1.85 eV, of which a film 500 nm thick on a mirror, with no reflection at its front, absorbs 15.1. With only the radiative loss of a perfect absorber with that gap, a film's efficiency would be 21.5%.", "Spin–orbit coupling, which is left out, narrows the least direct gap by 0.11 eV, and may move the onsets by as much."]}, "run_times": {"this_property": ["HSE06 single point with band energies (4 atoms, 245 k-points, bands at 2 k-points): 17 s on 16 vCPUs (AMD EPYC).", "r²SCAN single point with independent-particle optics, 2 runs (4 atoms, 245 k-points): 7 s (1 k-point for the optics, 8 empty bands) and 21 s (18 empty bands) on 4 vCPUs (AMD EPYC).", "Together these used 6.4 vCPU-minutes."]}}